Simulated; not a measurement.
{"material": "R-3c Zr₃O(0001) on Fm-3m Rh(111)", "family": "joints between two conductors", "design": {"substrate": "Rh", "film": "Zr3O", "fit": 1}, "method": "One abrupt interface between two stoichiometric slabs in vacuum, at 0 K, with the film strained to the substrate. Indices are on the axes of each space group's standard setting. Each crystal was relaxed beforehand in r²SCAN+rVV10 in VASP. The learned potential PET-MAD ranked its faces and endings, and with D3 chose the arrangement, and but for magnetic metals and some other magnets set the film's thinning and inner displacements and each slab's far face, which DFT holds as they are. r²SCAN+rVV10 in our DFT code (PAW, 480 eV, dipole correction) relaxed up to 6 Å on each side of the interface, and the same atoms of each slab alone, for up to three pairs of endings. The values are those of the pair with the highest work of separation less the cost of its two cuts, which is the potential's less what the bare slabs gain in DFT.", "check_against_measurements": {"summary": "The works were compared with published values for 30 pairs. The 6 pairs of solid elements, whose values rest on estimated surface energies, were 0.27 J/m² off (root mean square), but the 24 of a metal on a carbide, nitride or boride, mostly measured as liquid drops and then raised by 28% (the median by which the solid metals' calculated surface energies exceed their liquids' measured surface tensions), were 1.3 J/m² too high on average, and their differences hardly beat predicting none (1.15 against 1.26 J/m²). The work functions of 41 faces, nearly all of elements, were 0.31 eV off, and 0.11 eV too low on average. Works between other compounds, and the distance, are unchecked. About a fifth of the library was added after this comparison: most of its magnets, ordered alloys and semimetals, every crystal of over 24 atoms, and those with Pr, Nd or a noble gas.", "properties": {"work of separation": {"bar": "missed, with an error in a change of 1.18 J/m², against a bar of 0.45 and 1.44 for predicting no change", "least_change_taken_as_resolved": "1.45 J/m²"}, "contact potential": {"bar": "missed, with an error in a change of 0.41 eV, against a bar of 0.30 and 0.82 for predicting no change", "least_change_taken_as_resolved": "0.45 eV"}}}, "warnings": ["Nothing tests how far the two crystals would react in time, or whether this interface could be grown. Other faces, endings or oxygen contents can give very different values."], "substrate": {"formula": "Rh", "space_group": "Fm-3m", "lattice_lengths_A": [3.795, 3.795, 3.795], "face": "(111)", "cells_in_the_ending": 1, "outer_planes_before_relaxing": "Rh, Rh at 2.2 Å", "bare_work_function_eV": 5.22}, "film": {"formula": "Zr3O", "space_group": "R-3c", "lattice_lengths_A": [5.644, 5.644, 15.541], "face": "(0001)", "cells_in_the_ending": 1, "outer_planes_before_relaxing": "Zr₃, O at 1.3 Å, Zr₃ at 2.6 Å", "on_the_relaxed_bare_face": "each element's outermost atom lies at a depth of 0.0 Å for Zr and 1.4 Å for O", "note": "The lattice lengths are the unstrained crystal's, and the bare levels the strained film's.", "bare_work_function_eV": 4.51}, "fit": "1 cell of Zr₃O(0001) on 4 of Rh(111), with [11-20] along [10-1], in 24.9 Å² and 44 atoms; the film is strained by −4.9% and −4.9% in the plane and +4.0% along its normal", "values": {"work_of_separation_J_per_m2": 5.87, "shortest_distance_across_A": 2.48, "contact_potential_eV": -0.71}, "standard_errors": {}, "definitions": {"work_of_separation_J_per_m2": "The energy to part the interface into two relaxed slabs, with the film still strained.", "shortest_distance_across_A": "The shortest distance between an atom of the substrate and one of the film.", "contact_potential_eV": "The film's work function less the substrate's, on the bare faces that join."}, "search": ["the learned potential PET-MAD, with D3's dispersion, relaxed 32 placings of 2 pairs of endings, and has a work of separation of 5.72 J/m² for this one", "Zr₃O ends, before relaxing and in one cell of its face, in Zr₃, O at 1.3 Å, Zr₃ at 2.6 Å"], "other_endings": [], "bonding": "shortest distance across 2.48 Å (Zr–Rh, the film's atom first); contacts within 1.17 times their covalent radii and 0.7 Å of both atoms' shortest: Zr–Rh 28.1 per nm² at 2.48–3.17 Å", "structure": {"cell_A": [[5.366, 0.0, 0.0], [-2.683, 4.647, 0.0], [0.0, 0.0, 38.4]], "symbols": "Rh Rh Rh Rh Rh Rh Rh Rh Rh Rh Rh Rh Rh Rh Rh Rh Rh Rh Rh Rh Rh Rh Rh Rh O Zr Zr Zr O Zr Zr Zr O Zr Zr Zr O Zr Zr Zr O Zr Zr Zr", "substrate_atoms": 24, "positions_from_the_learned_potential_A": [[1.34, 0.77, 6.75], [0.0, 1.55, 8.89], [0.01, 0.0, 11.05], [1.35, 0.78, 13.24], [-0.01, 1.53, 15.4], [-2.62, 4.59, 17.62], [0.0, 3.1, 6.75], [-1.34, 3.87, 8.89], [-1.34, 2.33, 11.05], [0.01, 3.1, 13.24], [-1.3, 3.87, 15.41], [4.02, 2.31, 17.71], [4.03, 0.77, 6.75], [2.68, 1.55, 8.89], [2.69, 0.0, 11.05], [4.03, 0.78, 13.24], [2.68, 1.57, 15.41], [2.74, 0.07, 17.68], [2.69, 3.1, 6.75], [1.34, 3.87, 8.89], [1.35, 2.33, 11.05], [2.69, 3.1, 13.24], [1.35, 3.89, 15.4], [1.25, 2.35, 17.6], [3.92, 2.18, 31.65], [-0.56, 3.7, 30.57], [2.16, 2.2, 30.58], [4.77, 0.65, 30.58], [1.23, 3.73, 29.24], [3.0, 3.75, 27.92], [3.01, 0.6, 27.92], [0.37, 2.18, 27.93], [1.23, 0.63, 26.6], [2.14, 2.16, 25.25], [4.82, 0.66, 25.25], [-0.59, 3.73, 25.25], [3.91, 2.18, 23.91], [0.32, 2.2, 22.57], [3.0, 3.71, 22.58], [3.04, 0.63, 22.57], [1.23, 3.73, 21.24], [4.78, 0.66, 19.9], [-0.58, 3.71, 19.9], [2.16, 2.18, 19.9]], "relaxed_positions_A": [[1.34, 0.77, 6.75], [0.0, 1.55, 8.89], [0.01, 0.0, 11.05], [1.34, 0.78, 13.24], [-0.01, 1.52, 15.41], [-2.64, 4.56, 17.65], [0.0, 3.1, 6.75], [-1.34, 3.87, 8.89], [-1.34, 2.33, 11.05], [0.0, 3.1, 13.24], [-1.31, 3.86, 15.4], [4.02, 2.3, 17.69], [4.03, 0.77, 6.75], [2.68, 1.55, 8.89], [2.69, 0.0, 11.05], [4.03, 0.77, 13.24], [2.67, 1.56, 15.4], [2.73, 0.06, 17.65], [2.69, 3.1, 6.75], [1.34, 3.87, 8.89], [1.35, 2.33, 11.05], [2.69, 3.1, 13.24], [1.35, 3.87, 15.41], [1.24, 2.34, 17.63], [3.96, 2.25, 31.74], [-0.51, 3.76, 30.66], [2.2, 2.26, 30.67], [4.82, 0.71, 30.67], [1.28, 3.79, 29.33], [3.05, 3.82, 28.01], [3.05, 0.66, 28.01], [0.41, 2.24, 28.02], [1.27, 0.7, 26.69], [2.18, 2.22, 25.34], [4.87, 0.72, 25.34], [-0.54, 3.8, 25.34], [3.96, 2.25, 23.98], [0.37, 2.28, 22.61], [3.05, 3.77, 22.62], [3.1, 0.7, 22.62], [1.28, 3.81, 21.25], [4.84, 0.73, 19.92], [-0.51, 3.79, 19.9], [2.21, 2.27, 19.91]], "largest_force_eV_per_A": 0.018}, "run_times": ["structure search with the learned potential PET-MAD and D3 (44 atoms): 109 s on 16 vCPUs (AMD EPYC).", "r²SCAN+rVV10 relaxation of a slab in our DFT code, 3 runs (20 to 44 atoms): 27 to 203 s each on 16 vCPUs (Intel Xeon).", "r²SCAN+rVV10 single point of a slab in our DFT code, 3 runs (20 to 44 atoms): 35 to 86 s each on 16 vCPUs (AMD EPYC, Intel Xeon)."]}